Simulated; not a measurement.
{"formula": "Hf3SiO8", "space_group": "I-42m", "property": "orbital make-up of the electronic states", "method": {"name": "r²SCAN, with Löwdin's projections of the states", "program": "our DFT code", "known_error": "In our tests on 61 crystals, our DFT code and VASP agreed within 0.05 eV on a centre and 1 point on a share nine times in ten, but another choice of orbitals often changes a share by 10 to 60% of itself, and typically moves a centre by 0.1 eV, or by 0.3 for an early metal's d and 0.7 for a metal's p."}, "notes": ["Our DFT code projects the states on free atoms' orbitals, made orthogonal by Löwdin's method, and our own script averages over energy, so counts and shares are approximate.", "A shell's centre is the mean energy of the middle 80% of its filled states, over all its element's atoms, and its marks are the means around their 10% and 90% points. Its count includes its share of the bonds, so a formally empty shell has one too.", "What a shell has below the lowest energy that is counted, as in the 2s bands of N, O and F, is left out, so its count can be short.", "Energies are from the valence-band top, and states are counted down to −12 eV. A shell may have gaps between its marks, so its centre is a mean and needn't be a level. Weight in a distant band can pull a mark far out, and the centre too.", "The shares of the highest filled and the lowest empty state are means over any states that are degenerate with them. Those within 0.3 eV can differ, since a flatter band nearby can outweigh that state.", "The rest of the states lies in shells that aren't named, such as most elements' outer s, or in no orbital, as between the atoms. Most metals' empty p shells aren't projected on, so their neighbours' counts and shares take in part of that weight.", "These states are calculated without spin–orbit coupling, which would split Hf 5d.", "The remaining notes are on the crystal's structure and ground state.", "The gap in r²SCAN is typically 20 to 30% too narrow, by our tests."], "structure": {"cell": {"a": 4.934, "c": 10.405}, "sites": [["Hf", "2a", 0, 0, 0], ["Hf", "4d", 0, 0.5, 0.25], ["Si", "2b", 0, 0, 0.5], ["O", "8i", 0.19, 0.19, 0.1614], ["O", "8i", 0.2026, 0.2026, 0.4162]], "relaxed_in": "r²SCAN", "starting_structure": "an ordered model of a disordered alloy, made by putting other elements into a structure from the Materials Project or the Crystallography Open Database and relaxing it with the learned potential PET-OMat"}, "values": {"filled_shells": {"Hf 5d": {"electrons_per_atom": 1.7, "centre_eV": -3.49, "lower_mark_eV": -5.4, "upper_mark_eV": -1.4}, "Si 3p": {"electrons_per_atom": 0.8, "centre_eV": -4.48, "lower_mark_eV": -5.4, "upper_mark_eV": -2.4}, "O 2p": {"electrons_per_atom": 5.0, "centre_eV": -2.63, "lower_mark_eV": -5.2, "upper_mark_eV": -0.6}}, "shares_within_0.3_eV_of_the_valence_band_top_percent": {"O 2p": 96, "Hf 5d": 3, "the rest": 2}, "shares_within_0.3_eV_of_the_conduction_band_bottom_percent": {"Hf 5d": 84, "O 2p": 12, "Si 3p": 1, "the rest": 4}, "shares_of_the_highest_filled_state_percent": {"O 2p": 98, "the rest": 1}, "shares_of_the_lowest_empty_state_percent": {"Hf 5d": 89, "O 2p": 8, "the rest": 3}}, "ground_state": {"method": "r²SCAN", "program": "our DFT code", "energy_above_hull_meV_per_atom": 58, "magnetic_order": "none"}, "run_times": {"this_property": ["Our DFT code, r²SCAN single point with density of states (12 atoms, 6×6×6 k-mesh, 13×13×13 k-mesh for the density of states): 20 s on 16 vCPUs (AMD EPYC)."]}}